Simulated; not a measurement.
{"formula": "PdSb3Se6", "space_group": "P2_1/m", "property": "Bader charges", "method": {"name": "r²SCAN+rVV10, with Bader's analysis of the density", "program": "our DFT code", "known_error": "In our tests on over 100 crystals, our DFT code's and VASP's mean charges of an element differed by 0.01 e in the median, and by about 0.3 e at most, in perchlorates, where our DFT code's match a calculation with all the electrons."}, "notes": ["Sites are numbered by element in the order of the structure's list, and are given only where an element's atoms differ by 0.05 e or more.", "A Bader charge is not an oxidation state: in a salt it's usually smaller, and in an alloy it also counts how the atoms share the space.", "Our own script averages the atoms' charges, and gives any maximum of the density on a bond between two like atoms of a non-metal or metalloid to those atoms.", "Electrons between the atoms, as in an electride, count as an atom's unless the density has a maximum there.", "The values leave out spin–orbit coupling."], "caution": "The crystal's structure or ground state is in some doubt; see the notes after the results.", "values": {"mean_charges_e": {"Pd": 0.28, "Sb": 0.97, "Se": -0.53}, "charges_of_unlike_sites_e": {"Sb1": 0.9, "Sb2": 1.01, "Sb3": 1.0, "Se1": -0.32, "Se2": -0.62, "Se3": -0.6, "Se4": -0.43, "Se5": -0.68, "Se6": -0.54}, "mean_basin_volumes_Å3": {"Pd": 16.4, "Sb": 24.6, "Se": 29.5}}, "structure": {"cell": {"a": 9.79, "b": 3.852, "c": 15.046, "beta": 109.73}, "sites": [["Pd", "2e", 0.0619, 0.25, 0.1105], ["Sb", "2e", 0.1008, 0.25, 0.6435], ["Sb", "2e", 0.3258, 0.25, 0.4147], ["Sb", "2e", 0.6433, 0.25, 0.9398], ["Se", "2e", 0.1107, 0.25, 0.95], ["Se", "2e", 0.4722, 0.25, 0.5975], ["Se", "2e", 0.5436, 0.25, 0.1355], ["Se", "2e", 0.7682, 0.25, 0.8089], ["Se", "2e", 0.8409, 0.25, 0.5185], ["Se", "2e", 0.9407, 0.25, 0.2469]], "relaxed_in": "r²SCAN+rVV10", "starting_structure": "a calculated one from the Alexandria database"}, "ground_state": {"method": "r²SCAN+rVV10", "program": "our DFT code", "energy_above_hull_meV_per_atom": 61, "magnetic_order": "none"}, "notes_on_the_results": {"notes": ["The remaining notes are on the crystal's structure and ground state.", "The crystal's relaxation moved far from the starting structure."]}, "run_times": {"this_property": ["Our DFT code, r²SCAN+rVV10 single point with Bader charges (20 atoms, 180 k-points): 42 s on 16 vCPUs (AMD EPYC)."]}}